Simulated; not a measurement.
{"formula": "AlTi3N4", "space_group": "Pm-3m", "property": "core-level shift in X-ray photoemission", "of": {"line": "Ti 2p", "reference": "titanium, in space group 194"}, "method": {"name": "r²SCAN without spin–orbit coupling, with a core electron lifted to the Fermi level on one atom in a supercell of 64 atoms, and the valence electrons relaxed (ΔSCF). Our own script subtracts the reference crystal's result", "program": "VASP 6.6.1", "known_error": "In our tests on 43 lines of metals it missed the measured shifts by 0.3 eV on average, and Pd's and Pt's in intermetallics were about 0.6 too high."}, "notes": ["A positive shift is a higher binding energy than the reference's. The initial-state part is from the level's depth in the ground state, and the screening part is positive where the hole is screened less well than in the reference. Satellites, vibrations and surfaces are left out.", "The level's depth is from the crystal's own cell, and the screening part from two runs of the supercell with the same settings, with the hole and without. There the hole's atom is a species of its own, and the others may have softer PAW files.", "The reference was calculated at its measured structure."], "values": {"binding_energy_from_the_fermi_level_eV": 454.76, "binding_energy_shift_eV": 0.96, "initial_state_part_eV": 1.15, "screening_part_eV": -0.19, "counted_from": "the Fermi level", "reference_counted_from": "the Fermi level"}, "structure": {"cell": {"a": 4.201}, "sites": [["Al", "1a", 0, 0, 0], ["Ti", "3c", 0, 0.5, 0.5], ["N", "1b", 0.5, 0.5, 0.5], ["N", "3d", 0.5, 0, 0]], "relaxed_in": "r²SCAN", "starting_structure": "an ordered model of a disordered alloy, made by putting other elements into a structure from the Materials Project or the Crystallography Open Database and relaxing it with the learned potential PET-OMat"}, "ground_state": {"method": "r²SCAN", "program": "our DFT code", "energy_above_hull_meV_per_atom": 169, "magnetic_order": "none"}, "run_times": {"this_property": ["VASP, r²SCAN ground state with its core levels, 2 runs: 37 s (2 atoms, 6,776 k-points) and 45 s (8 atoms, 1,372 k-points) on 16 vCPUs (AMD EPYC).", "VASP, r²SCAN ΔSCF core-level binding energy from a ground state and a core-hole run, 2 runs: 8.3 min (36 atoms, 4×4×4 k-mesh) and 12 min (64 atoms, 54 k-points) on 16 vCPUs.", "Together these used 5.7 vCPU-hours.", "Its runs, timed or not, include those on its reference."]}}